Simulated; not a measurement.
{"formula": "Ba3Si2As4", "space_group": "C2/c", "property": "point defect", "of": {"defect": "Ba vacancy", "site": ["Ba", "4e", 0, 0.0565, 0.25]}, "method": {"name": "r²SCAN+rVV10 supercell at one k-point, searched from several starting structures in PBEsol, corrected for its size, and set against HSE06's band edges", "program": "VASP 6.6.1, with our DFT code for the band edges and the permittivity, and pydefect 0.10.1 for the correction", "known_error": "This sort of defect wasn't checked systematically, but donors' levels deeper than 0.1 eV were 0.4 eV from measured ones on average, and anion vacancies' 0.6 eV; formation energies were 0.5 eV off for Schottky and Frenkel pairs, nearly all in halides, and a like calculation of neutral oxygen vacancies was 0.8 eV off."}, "notes": ["Charges from +2 to −2 were calculated, in a supercell of 54 atoms whose images lie 10.9 Å apart. There, at one mean-value k-point, away from Γ, VASP relaxed 14 defect structures with PBEsol, and then, with r²SCAN+rVV10, the best at each charge that the defect held. A relaxation stops, often at its first step in the second functional, once it is predicted to gain under 4 meV more in the first or 8 meV in the second, and that gain is counted. One that runs out of steps may have up to 50 meV left. The size correction (after Kumagai and Oba) uses a static permittivity of 16 to 21 by axis. Of three sites it is on the one that is lowest at a charge of 0, by 0.11 and 0.18 eV in PBEsol. Its other charges were started only there, and on another site its levels may differ.", "Two or more of the vacancy's holes can bond the anions around it in many ways, and the search began from few of those. In our tests on cations' vacancies a wider one lowered some states by over 1 eV, and changed the stable charges of 25 of 38, mostly by adding a positive one low in the gap. So at the charges that hold that many holes the energy may be too high, and a stable charge or a level may be missing or wrong. Whether a charge more positive than −1 is stable isn't known, since that turns on an energy that this method can't give."], "caution": "Some of these results are doubtful; see the notes after them.", "structure": {"cell": {"a": 9.566, "b": 17.481, "c": 7.718, "beta": 122.58}, "sites": [["Ba", "4e", 0, 0.0565, 0.25], ["Ba", "4e", 0, 0.5659, 0.25], ["Ba", "4e", 0, 0.8097, 0.25], ["Si", "8f", 0.148, 0.3186, 0.3435], ["As", "8f", 0.2394, 0.4276, 0.2545], ["As", "8f", 0.2455, 0.198, 0.2945]], "relaxed_in": "r²SCAN+rVV10", "starting_structure": "a measured one from the Crystallography Open Database"}, "values": {"host_band_gap_eV": 1.32, "stable_charges": null, "transition_levels": [{"charges": "-1/-2", "above_valence_band_eV": null, "below_conduction_band_eV": null}], "formation_energy_with_fermi_level_at_valence_band_top_eV": {"-1": null, "-2": 3.47}, "formation_energy_with_fermi_level_in_mid_gap_eV": 2.15, "growth_for_these_energies": {"favours_the_defect": "most", "chemical_potentials_from_elements_at_0_K_eV": {"Ba": -2.41}, "in_equilibrium_with": ["solid BaSiAs₂ from Alexandria"]}, "opposite_growth": {"chemical_potentials_from_elements_at_0_K_eV": {"Ba": -2.31}, "in_equilibrium_with": ["solid Ba₂SiAs₂ (structure by analogy)"], "adds_to_formation_energy_eV": 0.1}}, "ground_state": {"method": "r²SCAN+rVV10", "program": "our DFT code", "energy_above_hull_meV_per_atom": 0, "magnetic_order": "none"}, "notes_on_the_results": {"notes": ["Aligned by the mean electrostatic potential, HSE06's valence-band top lies 0.21 eV below r²SCAN+rVV10's, and its conduction-band bottom 0.15 eV above r²SCAN+rVV10's, whose gap is 0.97 eV with the supercell's settings. Unless it is said below, a deep level stays put while those edges move, so its depth changes by that edge's shift.", "The level (−1/−2) isn't settled: at a charge of −1, its hole might trap itself in so polar a crystal, and no distortion that would trap it was calculated. Whatever that state's energy, the charges 0 and −2 cross 0.44 eV above the valence-band top and 0.88 eV below the conduction-band bottom.", "At a charge of 0, its 6 nearest As (at first 3.26 to 3.38 Å away) move by up to 0.3 Å outwards and 0.5 Å inwards, and its 2 nearest Si (at first 3.82 Å away) move about 0.1 Å inwards, and two As have formed a bond of 2.61 Å. At a charge of +1, with one unpaired electron and 50% of the atoms' spin on two As, its 6 nearest As (at first 3.26 to 3.38 Å away) move by up to 0.3 Å outwards and 0.5 Å inwards, and its 2 nearest Si (at first 3.82 Å away) move about 0.1 Å inwards, and two As have formed a bond of 2.61 Å. At a charge of −2, its 6 nearest As (at first 3.26 to 3.38 Å away) move about 0.05 Å outwards, and its 2 nearest Si (at first 3.82 Å away) move about 0.05 Å inwards.", "The following capture's numbers are only for information, and aren't settled, since the energy of one of its two charges isn't. At a charge of +1 the defect can capture an electron from the conduction-band bottom, which frees 1.14 eV. The atoms then move, by 1.4 amu^½ Å in mass-weighted distance, and give 0.13 eV to phonons, so the emission peaks at 1.01 eV. Of that relaxation, 0.08 eV is the correction for the cell's size, mostly for the ions' polarisation beyond it. The motion and its forces are only those within the cell. They relax too little within the cell for the phonons' energy to be told from noise, but by a classical estimate the band is 0.20 eV wide at half its height at 300 K. As it came, that energy is 26 meV, for a Huang–Rhys factor of 5.2, which is only for information. The two states' parabolas cross 1.9 eV up, which is the classical barrier to capture without light. Any error in HSE06's gap passes into these energies.", "These further numbers aren't settled. A state at a charge of −1 isn't counted, since a carrier might trap itself more deeply. If it is counted, then by r²SCAN+rVV10's own states, at +2, +1, 0, −1 and −2, (0/−1) lies 0.42 eV above the valence-band top, and (−1/−2) lies 0.46 eV above the valence-band top.", "These numbers aren't settled, and are only for information. The charges that came out stable are +1, 0 and −2. With the Fermi level at the valence-band top, the formation energy came out at 2.79 eV at a charge of +2, 2.41 eV at +1, 2.59 eV at 0 and 3.25 eV or less at −1. A bound isn't a run's energy, but that of the next charge with a weakly bound carrier added. Counted from the valence-band top, the runs put the level (+1/0) at 0.18 eV and the level (0/−2) at 0.44 eV.", "The remaining notes are on the crystal's structure and ground state.", "At its size, the gap in r²SCAN+rVV10 is typically 20 to 40% too narrow, by our tests, and can be under half the real one."]}, "run_times": {"this_property": ["Our DFT code, r²SCAN single point (18 atoms, 3×3×3 k-mesh): 14 s on 4 vCPUs (AMD EPYC).", "Our DFT code, r²SCAN single point (18 atoms, 80 k-points): 10 s on 16 vCPUs (AMD EPYC).", "Our DFT code, r²SCAN single point with band energies, 4 runs (18 atoms, 3×3×3 k-mesh): from 8 s (bands at 15 k-points) to 19 s (bands at 71 k-points) on 16 vCPUs (AMD EPYC), summing to 46 s.", "Our DFT code, r²SCAN single point with band energies (18 atoms, 36 k-points, bands at 4 k-points): 11 s on 4 vCPUs (AMD EPYC 9R45).", "Our DFT code, HSE06 single point with band energies (18 atoms, 36 k-points, bands at 4 k-points): 2.5 min on 32 vCPUs (AMD EPYC).", "Our DFT code, r²SCAN DFPT Γ-point phonons, permittivity and Born charges with their ground state (18 atoms, 48 k-points, further k-points of its own for the field's response): 9 s on one H100 GPU.", "pydefect, finite-size charge corrections, 15 runs: 2 to 3 s each on 4 vCPUs (AMD EPYC), summing to 33 s.", "Its runs, timed or not, include those on the perfect crystal, and any on an element, but not those behind its hull of competing phases."]}}